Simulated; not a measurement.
{"formula": "La3Cu11", "space_group": "Immm", "property": "relaxed structure and formation energy", "method": {"name": "r²SCAN", "program": "dft", "known_error": "On alloys and other crystals with few anions or none in our tests, it missed measured formation enthalpies by 0.05 eV per atom and volumes by 1.5% on average. Its competing phases and elements may have used any of our builds. Put on one zero, their energies agreed within 0.13 meV per atom in nine of ten, but about one magnetic run in fifty ended in another state."}, "notes": ["A learned potential took the relaxation's first steps, and DFT finished it. No distortion of lower symmetry was looked for, except any that an order of spins or orbitals brings, so the crystal may be unstable against one.", "The hull is built from a list of measured and predicted phases of these elements, in the same method. Most of those were relaxed by a learned potential and then loosely by DFT, which in a few left the potential's cell as it was.", "In our tests the cohesive energies of 22 transition metals missed by 0.4 eV per atom on average, and a compound carries its elements' errors in proportion.", "The states at the Fermi level are averaged over about 0.1 eV.", "A label such as La1 counts that element's sites, in the structure's order.", "The formation energy is relative to double hcp La and fcc Cu.", "Our list of phases has no other structure of this formula, so none was compared."], "values": {"formation_energy_eV_per_atom": -0.132, "energy_above_hull_meV_per_atom": 22, "cohesive_energy_eV_per_atom": 4.03, "band_gap_eV": 0.0, "states_at_fermi_level_per_eV_per_atom": 0.39, "unenhanced_sommerfeld_coefficient_mJ_per_K2_per_mol_of_atoms": 0.91, "density_g_per_cm3": 7.86, "volume_Å3_per_atom": 16.83, "magnetic_order": "none", "dimensions_of_bonding": 3, "is_polar": false, "nearest_neighbours_Å": {"Cu–Cu": 2.43, "La–Cu": 2.89}, "neighbours": {"La1": "16 Cu (4 at 2.89, 4 at 3.33 and 8 at 3.37 Å) and 2 La at 3.79 Å", "La2": "16 Cu at 2.99 to 3.47 Å and 1 La at 3.79 Å", "Cu1": "8 Cu (4 at 2.43 and 4 at 2.86 Å) and 4 La at 3.19 Å", "Cu2": "8 Cu (2 at 2.50, 4 at 2.54 and 2 at 2.86 Å) and 4 La (2 at 3.08 and 2 at 3.33 Å)", "Cu3": "7 Cu at 2.43 to 2.81 Å and 4 La (1 at 2.89, 2 at 3.06 and 1 at 3.47 Å)", "Cu4": "5 Cu at 2.50 to 2.82 Å and 5 La (2 at 2.99, 1 at 3.11 and 2 at 3.37 Å) [2 more Cu at 3.23 Å]"}, "lowest_mixture_of_other_formulas": [{"formula": "LaCu5", "space_group": "P6/mmm", "share_of_atoms": 0.714, "formation_energy_eV_per_atom": -0.137, "structure_is_from": "the Materials Project"}, {"formula": "LaCu2", "space_group": "P6/mmm", "share_of_atoms": 0.286, "formation_energy_eV_per_atom": -0.195, "structure_is_from": "the Materials Project"}], "energy_above_that_mixture_meV_per_atom": 22}, "structure": {"cell": {"a": 4.224, "b": 9.03, "c": 12.359}, "sites": [["La", "2a", 0, 0, 0], ["La", "4i", 0, 0, 0.3063], ["Cu", "2d", 0.5, 0, 0.5], ["Cu", "4h", 0, 0.2144, 0.5], ["Cu", "8l", 0, 0.2802, 0.1136], ["Cu", "8l", 0, 0.3441, 0.3212]], "relaxed_in": "r²SCAN", "before_relaxation": {"source": "a calculated one from the Alexandria database", "space_group": "Immm", "cell": {"a": 4.267, "b": 9.014, "c": 12.552}, "sites": [["La", "2a", 0, 0, 0], ["La", "4i", 0, 0, 0.3062], ["Cu", "2d", 0.5, 0, 0.5], ["Cu", "4h", 0, 0.2124, 0.5], ["Cu", "8l", 0, 0.2807, 0.1178], ["Cu", "8l", 0, 0.3508, 0.3249]]}}, "notes_on_the_results": {"notes": ["The relaxed crystal is itself among the listed phases, one from Alexandria.", "No lower state came from starting with parallel or opposed spins."]}, "run_times": {"relaxation_and_ground_state": ["The learned potential PET-MAD, first guess at the structure, which DFT may not use (14 atoms): 14 s on 4 vCPUs (AMD EPYC).", "r²SCAN single point, 9 runs (14 atoms): from 13 s (144 k-points, light settings) to 40 s (135 k-points, spin-polarised, light settings) on 4 vCPUs (AMD EPYC), summing to 3.4 min.", "r²SCAN single point, 5 runs: from 16 s (14 atoms, 400 k-points) to 27 s (28 atoms, 72 k-points, spin-polarised, light settings) on 16 vCPUs (AMD EPYC), summing to 1.9 min.", "r²SCAN relaxation (14 atoms, 189 k-points, 5 steps): 14 s on 16 vCPUs (AMD EPYC).", "r²SCAN single point with band energies (14 atoms, 288 k-points, bands at 166 k-points): 21 s on 16 vCPUs (AMD EPYC).", "Together these used 54 vCPU-minutes."]}}